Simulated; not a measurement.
{"formula": "LuMn4Al8", "space_group": "I4/mmm", "property": "orbital make-up of the electronic states", "method": {"name": "r²SCAN, with Löwdin's projections of the states", "program": "our DFT code", "known_error": "In our tests on 61 crystals, our DFT code and VASP agreed within 0.05 eV on a centre and 1 point on a share nine times in ten, but another choice of orbitals often changes a share by 10 to 60% of itself, and typically moves a centre by 0.1 eV, or by 0.3 for an early metal's d and 0.7 for a metal's p."}, "notes": ["Our DFT code projects the states on free atoms' orbitals, made orthogonal by Löwdin's method, and our own script averages over energy, so counts and shares are approximate.", "A shell's centre is the mean energy of the middle 80% of its filled states, over all its element's atoms, and its marks are the means around their 10% and 90% points. Its count includes its share of the bonds, so a formally empty shell has one too.", "Energies are from the Fermi level, and states are counted down to −12 eV, or −17 for Lu 5d and Al 3p. A shell may have gaps between its marks, so its centre is a mean and needn't be a level. Weight in a distant band can pull a mark far out, and the centre too.", "Densities of states are of both spins, and are converged to about 5%, except beside narrow peaks and in dips. Those at the Fermi level are averaged over about 0.1 eV, so beside a steep edge they take in its tail.", "The rest of the states lies in shells that aren't named, such as most elements' outer s, or in no orbital, as between the atoms. Most metals' empty p shells aren't projected on, so their neighbours' counts and shares take in part of that weight.", "The d shell of Lu is wide enough to take in part of the neighbours' states, so its weight in the filled states and at the Fermi level can be too high.", "r²SCAN puts Lu's filled 4f levels too high, so their centre is too shallow.", "These states are calculated without spin–orbit coupling, which would split Lu 4f.", "The remaining notes are on the crystal's structure and ground state.", "A non-collinear magnetic order, of which none was calculated, may be lower.", "r²SCAN can give a metal moments that are too large, or that the real one lacks, and can choose the wrong order."], "caution": "The crystal's structure or ground state is in some doubt; see the notes after the results.", "values": {"filled_shells": {"Lu 5d": {"electrons_per_atom": 2.4, "centre_eV": -2.6, "lower_mark_eV": -6.4, "upper_mark_eV": -0.6}, "Lu 4f": {"electrons_per_atom": 14.0, "centre_eV": -4.86, "lower_mark_eV": -4.9, "upper_mark_eV": -4.8}, "Mn 3d": {"electrons_per_atom": 5.9, "centre_eV": -2.37, "lower_mark_eV": -4.1, "upper_mark_eV": -0.6}, "Al 3p": {"electrons_per_atom": 2.3, "centre_eV": -3.7, "lower_mark_eV": -7.7, "upper_mark_eV": -0.9}}, "states_at_the_fermi_level_per_eV_per_atom": 0.27, "mean_states_per_eV_per_atom_in_ranges_from_the_fermi_level": {"−1.5 to 0 eV": 0.61, "−0.3 to 0 eV": 0.39, "0 to 0.3 eV": 0.26, "0 to 1.5 eV": 0.56}, "shares_at_the_fermi_level_percent": {"Mn 3d": 54, "Al 3p": 25, "Lu 5d": 8, "the rest": 14}, "states_at_the_fermi_level_per_eV_per_atom_of_its_element": {"Lu 5d": 0.27, "Lu 4f": 0.002, "Mn 3d": 0.48, "Al 3p": 0.11}}, "structure": {"cell": {"a": 8.835, "c": 5.066}, "sites": [["Lu", "2a", 0, 0, 0], ["Mn", "8f", 0.25, 0.25, 0.25], ["Al", "8i", 0.3405, 0, 0], ["Al", "8j", 0.2804, 0.5, 0]], "relaxed_in": "r²SCAN", "starting_structure": "a calculated one from the Materials Project"}, "ground_state": {"method": "r²SCAN", "program": "our DFT code", "energy_above_hull_meV_per_atom": 0, "magnetic_order": "antiferromagnetic"}, "notes_on_the_results": {"notes": ["Within 1.5 eV of the Fermi level the density of states, per eV and atom and averaged over about 0.1 eV, is highest (0.81) at −1.30 eV. Within 1.5 eV of the Fermi level it is lowest (0.25) at +0.15 eV.", "The remaining notes are on the crystal's structure and ground state.", "Against the structure on which the magnetic orders were first compared, the lowest one's relaxation strains the crystal by up to 2.5%."]}, "run_times": {"this_property": ["Our DFT code, r²SCAN single point with density of states (26 atoms, 112 k-points, 832-point k-mesh for the density of states, spin-polarised): 63 s on 16 vCPUs (AMD EPYC)."]}}